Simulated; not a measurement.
{"formula": "KPuVO5", "space_group": "C2/c", "property": "magnetic ground state among collinear orders", "method": {"name": "r²SCAN+U (U = 1 eV on Pu and 1 eV on V)", "program": "dft", "known_error": "Our tests don't give its error for the magnetic order of a compound of Np or Pu, and it can choose the wrong order, or give one to a crystal that really has none."}, "notes": ["The moments are spins alone, and a site's is that within a sphere whose radius is about 0.4 of its atom's shortest bond.", "A label such as O1 counts that element's sites, in the structure's order.", "The values with spin–orbit coupling rest on a further run, with no atom moved and the spins started along c. All the others leave it out. A small change in an actinide's spin doesn't show that the coupling matters little.", "The moments on plutonium are the spins alone, without the orbital moment, which opposes the spin and is usually as large or larger. The real moments on plutonium, and their order, may be quite different, or they may vanish."], "caution": "Some of these results are doubtful; see the notes after them.", "structure": {"cell": {"a": 7.468, "b": 9.856, "c": 7.902, "beta": 114.78}, "sites": [["K", "4e", 0, 0.3344, 0.25], ["Pu", "4a", 0, 0, 0], ["V", "4e", 0, 0.6848, 0.25], ["O", "4e", 0, 0.0698, 0.25], ["O", "8f", 0.0893, 0.2145, 0.6241], ["O", "8f", 0.1812, 0.4196, 0.8976]], "relaxed_in": "r²SCAN+U (U = 1 eV on Pu and 1 eV on V)", "starting_structure": "a calculated one from the Alexandria database"}, "values": {"magnetic_order": "ferromagnetic", "kind_of_order_is_decided_in_this_method": false, "net_moment_μB_per_formula_unit": 4.0, "magnetisation_T": 0.35, "site_moments_μB": {"Pu": 3.46, "O1": -0.1}, "with_spin_orbit": {"sizes_of_spin_moments_μB": {"Pu": 3.29}, "net_spin_moment_μB_per_formula_unit": 3.85}, "without_it_on_the_same_k_points": {"sizes_of_spin_moments_μB": {"Pu": 3.46}, "net_spin_moment_μB_per_formula_unit": 4.0}, "list_of_orders": [{"order": "spins opposed in none of the Pu–Pu pairs at 3.95 Å and all at 6.18 Å", "energy_meV_per_magnetic_atom": -0.1}, {"order": "parallel spins", "energy_meV_per_magnetic_atom": 0}, {"order": "spins opposed in none of the Pu–Pu pairs at 3.95 Å and half at 6.18 Å", "energy_meV_per_magnetic_atom": 0.0}, {"order": "spins opposed in half of the Pu–Pu pairs at 3.95 Å and all at 6.18 Å", "energy_meV_per_magnetic_atom": 7.9}, {"order": "spins opposed in all of the Pu–Pu pairs at 3.95 Å and all at 6.18 Å", "energy_meV_per_magnetic_atom": 13.6}]}, "ground_state": {"method": "r²SCAN+U", "program": "dft", "energy_above_hull_meV_per_atom": 52}, "notes_on_the_results": {"notes": ["By their coarse meshes of k-points, the list's energies can be several meV off.", "The magnetic order is undecided, since the lowest states are too close to rank with confidence. One of them has opposed spins and no net moment, and the values are for another. The pairs that O bridges at over 140° are Pu–O–Pu at 3.95 Å (142°).", "No state is clearly lower than this one, of those found from nine collinear starts. The list's distances and energies, per Pu, are from rougher runs with fewer k-points, on the structure relaxed from parallel spins. With the full k-points, and relaxed only where that promised a gain, the best other state lies 0.2 meV per Pu lower. That is so slight that parallel spins are shown by convention. In the rougher runs, an opposed order at −0.1 meV per Pu has a gap in r²SCAN+U that is 0.05 eV wider than parallel spins'. The list leaves out further states, from +7.9 up.", "The electrons with a U may settle in several states, and this is the lowest that a search found in this cell."]}}